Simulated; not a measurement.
{"formula": "SrCaSn2Te4", "space_group": "P2/m", "property": "refractive index and optical absorption", "method": {"name": "r²SCAN+rVV10 by independent particles, moved to HSE06's gap, without excitons, local fields, phonons or spin–orbit coupling", "program": "dft", "known_error": "In our tests on 54 crystals with direct gaps over 1.2 eV, it missed the refractive index measured below the gap by 3% on average, while Abbe numbers were about a quarter too high, and absorption near the edge was often only half the measured."}, "notes": ["If p, d or f levels of Te form a band edge, spin–orbit coupling mixes them, which can brighten a weak or forbidden transition, though not one that parity forbids.", "The onsets share the error of HSE06's gap. In our tests on 150 semiconductors to which it gave 1 to 4 eV, HSE06 missed the measured gap by 0.3 eV on average, and was up to about 1 eV too narrow in ionic ones.", "Coordinates of k are in the reciprocal axes of the conventional cell.", "The remaining notes are on the crystal's structure and ground state.", "The gap in r²SCAN+rVV10 is typically 20 to 30% too narrow, by our tests.", "With spin–orbit coupling a gap in r²SCAN+rVV10 is usually too narrow, so it needn't be nearer the real one than the gap without."], "caution": "Some of these results are doubtful; see the notes after them.", "structure": {"cell": {"a": 7.88, "b": 4.547, "c": 7.949, "beta": 109.26}, "sites": [["Sr", "1a", 0, 0, 0], ["Ca", "1e", 0.5, 0.5, 0], ["Sn", "1f", 0, 0.5, 0.5], ["Sn", "1g", 0.5, 0, 0.5], ["Te", "2m", 0.2555, 0, 0.7471], ["Te", "2n", 0.259, 0.5, 0.2567]], "relaxed_in": "r²SCAN+rVV10", "starting_structure": "a calculated one from the Alexandria database"}, "values": {"refractive_index_at_long_wavelengths": 3.28, "electronic_permittivity": 10.8, "refractive_index_at_589_nm": 4.21, "refractive_index_at_589_nm_by_polarisation": {"perpendicular to the ab plane": 3.87, "along b": 4.36, "along a": 4.38}, "birefringence_at_long_wavelengths": 0.117, "birefringence_at_589_nm": 0.505, "abbe_number": null, "onset_of_direct_absorption_at_1_per_μm_eV": 1.85, "onset_above_band_gap_eV": 0.3, "onset_of_direct_absorption_at_10_per_μm_eV": 2.18, "direct_absorption_at_589_nm_per_μm": 7.0, "efficiency_of_an_ideal_solar_cell_0.5_μm_thick_by_direct_absorption_percent": 23.1}, "ground_state": {"method": "r²SCAN+rVV10", "program": "dft", "energy_above_hull_meV_per_atom": 61, "magnetic_order": "none"}, "notes_on_the_results": {"notes": ["Every transition is moved up by 0.21 eV, which makes the least direct gap 1.55 eV, as in HSE06. That is also its band gap.", "The transition across r²SCAN+rVV10's least direct gap, at the zone-boundary point k = (0, 0, 0.5), is weak: its Kane energy 2|p|²/m is 0.58 eV, as a mean over polarisations. The first transition at that point whose mean Kane energy is 1 eV or more lies 0.33 eV higher.", "Direct absorption that is under 1 per μm, but can still matter in a thick piece, begins at the least direct gap of 1.55 eV.", "The polarisations' onsets lie close together: their spread, from where one reaches 1 per μm to where all do, is 0.07 eV.", "Up to 9 eV, the mean ε₂, smoothed by 0.1 eV, has a peak of 26 at 3.7 eV.", "Light of 589 nm lies above the direct gap, so the index there is the real part of a complex one, which we haven't tested and which can change fast with the wavelength. The mean index rises by 0.2502 from 656 to 486 nm, for an Abbe number of 12.8, which doesn't count, since the crystal absorbs at or near those wavelengths.", "Sunlight (AM1.5G) offers 27.2 mA/cm² above the band gap of 1.55 eV, of which a film 500 nm thick on a mirror, with no reflection at its front, absorbs 20.2. With only the radiative loss of a perfect absorber with that gap, a film's efficiency would be 23.1%.", "Spin–orbit coupling, which is left out, narrows the least direct gap by 0.19 eV, and may move the onsets by as much. The absorption at 589 nm could then be much stronger."]}, "run_times": {"this_property": ["HSE06 single point with band energies (8 atoms, 54 k-points, bands at 5 k-points): 19 s on 16 vCPUs (AMD EPYC).", "r²SCAN+rVV10 single point with independent-particle optics (8 atoms, 54 k-points, 113 bands, k·p interpolation between the k-points): 63 s on 4 vCPUs (AMD EPYC).", "r²SCAN+rVV10 single point with independent-particle optics (8 atoms, 54 k-points, 1 k-point for the optics, 24 empty bands): 29 s on 4 vCPUs (AMD EPYC).", "Together these used 11 vCPU-minutes."]}}